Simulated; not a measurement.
{"material": "amorphous SiO₂/largely crystalline HfO₂ with an oxide layer of 50% C and 50% Y", "family": "dipole layers between amorphous silica and largely crystalline hafnia", "design": {"dopant": "Y", "codopant": "C", "share": 50}, "added_cations_1e14_per_cm2": {"C": 3.63, "Y": 3.63}, "method": "Learned potentials made this structure. NEP89 quenched the two films, and PET-MAD relaxed them, and then, with every mass set to 25 u, melted the middle of the stack at 5000 K, held it at 3200 K for 4.5 ps, cooled it to 1400 K in 9 ps and then to 100 K, and relaxed it. r²SCAN at 500 eV (PAW, Γ point, dipole correction) then relaxed it for up to 12 steps, towards 0.12 eV/Å. Atoms tagged 0 stayed where the potentials put them, and those tagged 2 moved as one body. The undoped stacks' and crystalline oxides' values were calculated beforehand in the DFT code, with the same PAW files. A threshold shift is the vacuum step of a blank, which is the same stack with a layer of HfO₂, less this stack's. In trials with C alone, no chain of bonds joined the silica to the hafnia in 12 of 16 cells. The shift of such a cell is that of two separate faces with the oxide between them, and not of a bonded gate stack. About half of the carbon was free CO₂.", "check_against_measurements": "This method missed its check: for six elements, differences between mean shifts were 0.32 V off, where 0.25 was allowed and predicting no change gives 0.44. That supports a large change's direction, and not its size. The other quantities are unchecked. No measured shift was compared for C. Measured with Y alone, in other stacks: −0.14 V for 0.1 nm of its oxide, and −0.22 V for 0.7 nm (Zheng et al., IEEE Transactions on Electron Devices, 2022).", "limits": "There is no silicon channel, gate metal or fixed charge, and the layer was put at the interface by hand. The potentials have no explicit long-range electrostatics. PET-MAD's energies favour large dipoles more than r²SCAN's do, so it probably exaggerates differences between layers. The slab's free faces can set its gap. The melt's height is fixed by an assumed volume for each oxide, which the added thickness mostly repeats.", "note": "This is one small glass. Its step scatters from glass to glass by 0.6 to 1.2 V, depending on the layer, so only the mean of many is a prediction. A state's shares are as the DFT code divides it among the atoms, and another division would give other shares.", "zero_of_the_shifts": "The blank only adds HfO₂ to HfO₂, which should shift nothing, yet its vacuum step lies 0.26 ± 0.05 V from that of the stack with no layer, for an unknown cause. So the zero of these shifts is unsure by about that much, and those from the blank were mostly more negative than the measured ones.", "threshold_shift_of_all_cells_V": {"mean": -0.481, "standard_error": 0.088, "cells": 124, "mean_from_the_stack_with_no_layer": -0.215}, "r2SCAN": {"vacuum_step_hafnia_less_silica_eV": -2.182, "slab_gap_eV": 4.044, "highest_filled_state_shares": {"O": 0.96, "Si": 0.04, "Hf": 0.0, "C": 0.0, "Y": 0.0}, "lowest_empty_state_shares": {"O": 0.44, "Si": 0.0, "Hf": 0.56, "C": 0.0, "Y": 0.0}, "threshold_shift_V": 0.638, "largest_force_left_eV_per_angstrom": 0.635, "dopants": {"C": {"effective_coordination_number": 2.95, "oxygen_bond_angstrom": 1.279, "share_of_its_oxygens_on_Si": 0.0, "share_of_its_oxygens_on_Hf": 0.58}, "Y": {"effective_coordination_number": 5.84, "oxygen_bond_angstrom": 2.278, "share_of_its_oxygens_on_Si": 0.25, "share_of_its_oxygens_on_Hf": 0.62}}, "Si_O_Si_bridges": 46, "oxygens_on_one_Si": 5, "O_O_bonds": 0}, "structure_from_the_learned_potentials": {"cell_angstrom": [10.5, 10.5, 30.0], "elements": "O Si Si Si O O O Si O O O O O O O Si O O Si Si O O Si O O Si O O Si O Si O Si O Si O O O Si O O O O O Si Si O O O Si O O O O Si O O Si O O O O O Si O Si O Si Si Si O O O O O Hf O Hf O O Hf Hf Hf Hf Hf O O O Hf O O O O Hf O Hf O O O O O O O O O O O O O Hf O Hf Hf O Hf Hf O O O O Hf Hf O O O Hf O O Hf O Hf Hf Hf O O O Hf O O O O Hf O O O O O O C O O O O Y Y O O C C O O Y C Y O O", "tags": "1110101001101010110001001000111010000111111011110110101010000101001110101111211111112121212222212212122212221221222111112111222111222211221221211111111111111111111111", "positions_angstrom": [[1.955, 7.751, 14.334], [6.399, 9.71, 10.444], [2.667, 6.853, 13.125], [6.634, 8.382, 7.567], [4.785, 9.581, 10.656], [3.826, 2.789, 8.882], [6.988, 0.738, 10.595], [9.465, 2.589, 8.335], [0.504, 2.255, 7.871], [10.443, 4.01, 11.489], [0.279, 8.478, 10.897], [0.215, 10.23, 7.829], [7.092, 8.836, 11.576], [9.564, 5.928, 6.148], [3.051, 7.705, 11.798], [0.152, 10.073, 6.193], [2.508, 4.146, 10.698], [7.8, 4.186, 11.053], [8.408, 1.641, 5.898], [4.251, 2.934, 7.342], [5.741, 6.997, 7.569], [4.782, 8.934, 13.239], [5.97, 5.375, 7.49], [7.142, 5.053, 6.426], [6.445, 6.362, 11.294], [5.689, 0.572, 6.16], [8.088, 7.968, 7.024], [10.138, 7.206, 8.458], [2.273, 1.133, 11.419], [1.705, 5.609, 12.757], [6.461, 4.923, 10.559], [8.391, 1.663, 7.533], [3.839, 3.277, 10.425], [6.766, 9.087, 9.009], [2.854, 0.858, 6.206], [1.548, 0.157, 5.534], [4.211, 0.313, 5.49], [1.438, 0.882, 10.037], [10.208, 7.166, 10.083], [8.628, 2.212, 12.346], [3.696, 1.885, 11.218], [9.052, 8.064, 12.875], [5.117, 4.093, 10.965], [4.683, 4.481, 7.043], [9.975, 9.19, 12.124], [5.326, 7.574, 13.954], [6.853, 7.181, 13.592], [9.214, 2.099, 9.848], [3.076, 2.492, 6.281], [8.96, 3.803, 12.105], [0.863, 6.065, 10.283], [6.43, 4.784, 8.926], [8.767, 6.839, 10.757], [9.149, 4.119, 7.939], [7.666, 7.37, 11.985], [2.651, 0.53, 7.816], [4.109, 6.448, 13.814], [9.586, 7.378, 6.925], [9.504, 0.503, 5.5], [8.792, 3.213, 5.499], [6.974, 1.133, 5.31], [2.705, 10.222, 12.111], [6.045, 9.573, 6.654], [3.857, 9.126, 11.897], [5.433, 1.809, 7.197], [8.686, 4.574, 6.445], [1.375, 1.92, 12.458], [8.482, 1.254, 11.028], [1.254, 4.915, 11.318], [1.196, 0.878, 8.45], [9.309, 10.443, 11.394], [10.424, 8.464, 6.027], [8.52, 2.375, 20.962], [1.555, 7.921, 21.075], [9.391, 7.046, 15.503], [9.753, 4.997, 15.242], [10.177, 1.192, 22.875], [3.148, 1.97, 20.263], [5.038, 7.705, 20.853], [10.437, 2.96, 15.292], [1.492, 9.932, 17.831], [10.143, 1.426, 19.901], [10.141, 8.14, 20.496], [6.631, 6.698, 20.054], [6.677, 4.971, 24.264], [1.303, 2.025, 21.061], [4.928, 8.923, 24.628], [10.486, 9.822, 19.446], [4.928, 7.555, 23.158], [3.538, 3.286, 18.929], [3.173, 3.72, 22.678], [6.677, 6.439, 22.869], [10.18, 3.72, 22.681], [10.176, 4.969, 24.267], [3.175, 1.191, 22.873], [10.42, 2.87, 17.314], [4.924, 3.674, 24.628], [1.43, 8.92, 24.63], [7.586, 9.516, 16.935], [10.176, 6.439, 22.874], [3.261, 5.395, 17.072], [1.429, 3.673, 24.64], [1.426, 0.862, 24.69], [8.427, 0.866, 24.689], [1.117, 8.153, 16.865], [8.423, 6.118, 24.687], [6.684, 3.718, 22.681], [4.928, 0.864, 24.682], [3.158, 0.052, 19.78], [4.928, 2.305, 23.157], [6.684, 8.968, 22.675], [0.211, 8.508, 15.116], [1.426, 7.554, 23.155], [1.426, 6.116, 24.688], [8.428, 7.556, 23.156], [9.846, 4.688, 20.712], [1.154, 1.39, 18.386], [6.018, 6.336, 18.122], [0.252, 9.784, 13.455], [10.436, 6.31, 19.854], [10.177, 10.216, 24.261], [3.31, 8.676, 20.421], [9.03, 1.612, 18.162], [3.062, 1.323, 15.305], [3.179, 6.44, 22.873], [6.679, 10.22, 24.26], [10.179, 8.969, 22.674], [8.308, 7.606, 21.067], [6.666, 3.339, 20.569], [7.941, 5.03, 20.407], [1.426, 2.307, 23.164], [8.429, 2.309, 23.162], [3.176, 10.216, 24.26], [8.432, 3.674, 24.639], [10.45, 3.441, 19.396], [5.462, 4.974, 20.173], [3.176, 4.968, 24.265], [6.681, 1.19, 22.87], [7.115, 10.128, 19.022], [4.929, 6.116, 24.69], [8.43, 8.923, 24.631], [4.932, 4.484, 18.214], [3.176, 8.968, 22.673], [9.524, 4.585, 17.147], [2.942, 8.249, 18.559], [5.322, 7.807, 15.585], [8.957, 4.651, 13.462], [4.998, 2.242, 21.054], [2.136, 4.822, 16.641], [7.382, 2.877, 15.818], [4.938, 0.941, 16.455], [7.849, 8.043, 18.561], [1.847, 3.695, 17.077], [7.277, 7.18, 16.363], [0.981, 1.271, 14.364], [7.504, 5.077, 15.613], [5.611, 4.161, 16.273], [3.763, 0.649, 16.101], [6.833, 4.01, 15.894], [1.433, 5.487, 15.806], [0.384, 10.362, 16.104], [3.196, 7.559, 16.422], [7.52, 9.26, 18.214], [6.954, 1.307, 17.348], [6.335, 2.997, 18.617], [3.222, 10.049, 16.64]]}, "structure_after_r2SCAN": {"cell_angstrom": [10.5, 10.5, 30.0], "elements": "O Si Si Si O O O Si O O O O O O O Si O O Si Si O O Si O O Si O O Si O Si O Si O Si O O O Si O O O O O Si Si O O O Si O O O O Si O O Si O O O O O Si O Si O Si Si Si O O O O O Hf O Hf O O Hf Hf Hf Hf Hf O O O Hf O O O O Hf O Hf O O O O O O O O O O O O O Hf O Hf Hf O Hf Hf O O O O Hf Hf O O O Hf O O Hf O Hf Hf Hf O O O Hf O O O O Hf O O O O O O C O O O O Y Y O O C C O O Y C Y O O", "tags": "1110101001101010110001001000111010000111111011110110101010000101001110101111211111112121212222212212122212221221222111112111222111222211221221211111111111111111111111", "positions_angstrom": [[1.74, 7.454, 14.213], [6.356, 9.611, 10.467], [2.542, 6.671, 13.009], [6.634, 8.382, 7.567], [4.748, 9.448, 10.701], [3.826, 2.789, 8.882], [6.923, 0.639, 10.633], [9.465, 2.589, 8.335], [0.504, 2.255, 7.871], [10.459, 3.759, 11.285], [0.282, 8.309, 10.918], [0.215, 10.23, 7.829], [7.037, 8.718, 11.601], [9.564, 5.928, 6.148], [2.976, 7.59, 11.748], [0.152, 10.073, 6.193], [2.545, 4.079, 10.652], [7.818, 4.09, 11.013], [8.408, 1.641, 5.898], [4.251, 2.934, 7.342], [5.741, 6.997, 7.569], [4.687, 8.728, 13.297], [5.97, 5.375, 7.49], [7.142, 5.053, 6.426], [6.414, 6.242, 11.301], [5.689, 0.572, 6.16], [8.088, 7.968, 7.024], [10.138, 7.206, 8.458], [2.26, 1.049, 11.429], [1.621, 5.407, 12.652], [6.465, 4.816, 10.549], [8.391, 1.663, 7.533], [3.859, 3.185, 10.428], [6.766, 9.087, 9.009], [2.854, 0.858, 6.206], [1.548, 0.157, 5.534], [4.211, 0.313, 5.49], [1.426, 0.834, 10.044], [10.174, 7.05, 10.061], [8.615, 2.054, 12.289], [3.684, 1.793, 11.214], [9.004, 7.955, 12.904], [5.158, 3.95, 10.981], [4.683, 4.481, 7.043], [9.928, 9.061, 12.066], [5.236, 7.337, 13.961], [6.783, 7.006, 13.596], [9.168, 1.998, 9.814], [3.076, 2.492, 6.281], [9.007, 3.612, 11.983], [0.787, 5.901, 10.21], [6.43, 4.784, 8.926], [8.73, 6.765, 10.758], [9.149, 4.119, 7.939], [7.61, 7.245, 11.985], [2.651, 0.53, 7.816], [3.969, 6.257, 13.734], [9.586, 7.378, 6.925], [9.504, 0.503, 5.5], [8.792, 3.213, 5.499], [6.974, 1.133, 5.31], [2.696, 10.136, 12.148], [6.045, 9.573, 6.654], [3.804, 8.995, 11.927], [5.433, 1.809, 7.197], [8.686, 4.574, 6.445], [1.382, 1.806, 12.509], [8.448, 1.115, 10.969], [1.215, 4.738, 11.205], [1.196, 0.878, 8.45], [9.263, 10.275, 11.277], [10.424, 8.464, 6.027], [8.109, 1.341, 20.724], [1.148, 7.072, 20.779], [9.268, 6.567, 15.373], [9.746, 4.582, 15.191], [9.81, 0.25, 22.608], [2.783, 1.173, 19.818], [4.611, 6.752, 20.661], [10.542, 2.6, 15.325], [1.28, 9.368, 17.67], [9.815, 0.696, 19.742], [9.728, 7.395, 20.086], [6.242, 5.722, 19.998], [6.31, 4.029, 23.996], [1.021, 1.159, 20.816], [4.561, 7.981, 24.361], [10.33, 9.194, 19.257], [4.561, 6.613, 22.89], [3.455, 2.411, 18.494], [2.805, 2.779, 22.411], [6.309, 5.497, 22.602], [9.813, 2.778, 22.414], [9.809, 4.028, 23.999], [2.807, 0.25, 22.605], [10.254, 2.449, 17.3], [4.557, 2.732, 24.361], [1.062, 7.978, 24.362], [7.694, 8.907, 16.644], [9.808, 5.498, 22.606], [3.28, 4.791, 16.918], [1.062, 2.731, 24.373], [1.059, -0.08, 24.423], [8.059, -0.076, 24.422], [0.864, 7.689, 16.647], [8.056, 5.176, 24.42], [6.316, 2.776, 22.413], [4.56, -0.078, 24.415], [2.812, -0.787, 19.519], [4.56, 1.363, 22.89], [6.317, 8.026, 22.407], [-0.057, 8.183, 14.927], [1.059, 6.612, 22.888], [1.058, 5.174, 24.42], [8.06, 6.615, 22.888], [9.494, 4.093, 20.584], [1.083, 0.867, 18.208], [6.023, 5.584, 18.041], [0.219, 9.609, 13.375], [10.049, 5.568, 19.507], [9.81, 9.275, 23.994], [2.918, 7.807, 20.183], [8.945, 1.016, 17.914], [3.119, 0.808, 15.289], [2.811, 5.498, 22.606], [6.312, 9.278, 23.992], [9.812, 8.027, 22.406], [7.985, 6.654, 20.784], [6.324, 2.351, 20.31], [7.59, 4.082, 20.329], [1.059, 1.365, 22.897], [8.062, 1.367, 22.895], [2.809, 9.274, 23.992], [8.065, 2.732, 24.372], [10.147, 2.75, 19.402], [5.128, 4.027, 19.927], [2.808, 4.027, 23.997], [6.313, 0.249, 22.603], [7.36, 9.539, 18.772], [4.561, 5.175, 24.423], [8.063, 7.981, 24.364], [4.809, 3.654, 17.927], [2.809, 8.026, 22.406], [9.259, 4.095, 17.046], [2.704, 7.41, 18.327], [5.21, 7.348, 15.603], [9.136, 4.453, 13.333], [4.629, 1.338, 20.758], [2.019, 4.426, 16.73], [7.39, 2.274, 15.484], [4.932, 0.098, 16.351], [8.205, 7.521, 18.275], [1.521, 3.556, 17.455], [7.184, 6.536, 16.254], [1.076, 0.929, 14.352], [7.445, 4.492, 15.339], [5.597, 3.486, 16.017], [3.725, -0.014, 16.017], [6.82, 3.396, 15.608], [1.394, 5.054, 15.802], [0.212, 9.963, 15.973], [2.97, 6.99, 16.203], [7.765, 8.694, 17.943], [6.972, 0.65, 16.958], [6.241, 2.19, 18.334], [3.058, 9.431, 16.479]]}, "run_times": ["melt and quench of 2 cells with the learned potential PET-MAD, 64 runs (166 atoms): 2,106 to 6,745 s each on 4 vCPUs (AMD EPYC, Intel Xeon).", "r²SCAN relaxation, 125 runs (166 atoms): 161 to 999 s each on 16 vCPUs (AMD EPYC, Intel Xeon).", "HSE06 single point, 4 runs (166 atoms): 435 to 1,223 s each on 16 vCPUs (AMD EPYC, Intel Xeon)."]}